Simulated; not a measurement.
{"film": "amorphous In–W–Zn oxide (In:W:Zn = 3:1:2)", "defect": "one H in an oxygen vacancy", "series": "Single H atoms in oxygen vacancies in amorphous In–W–Zn oxide (In:W:Zn = 3:1:2), from site to site", "method": "Plane-wave PAW DFT in our DFT code, at the one k-point (¼, ¼, ¼) and at the film's own fixed lattice. r²SCAN found the structures, with the middle of a smooth cutoff at 330 eV in the searches and then at 540 eV. HSE06, DD-PBE0 and HISS are single points at those structures, at 510 eV. DD-PBE0 has 1/ε∞ = 0.254 of exact exchange, by the film's calculated ε∞, and HISS is a double range-separated hybrid. An even number of electrons was relaxed without spin, and then tested for a lower magnetic state in r²SCAN, but in the hybrids' single points only at saddles with a narrow gap, and where W has about a fifth or more of r²SCAN's highest filled level. \"HSE06, relaxed\" is no single point, but has each structure converged again in HSE06. At each charge DFT relaxed starting structures about the site, and for a full shell that stayed there a learned potential proposed more. The lowest form at the site was taken, which needn't be the lowest in the cell. Where hops were searched, it then settled, step by step, into any lower minimum that it reaches with its electrons kept, either over less than 0.2 eV or, if that minimum is no hop away, by a way no higher than its lowest hop. Values are for the settled form unless they say otherwise. No search was made for single electrons on one or two W ions, which r²SCAN may not hold. Only forms with the H on metal were searched, and a hydroxyl beside trapped electrons may lie lower, as one did by 1.1 eV in r²SCAN in a cell of amorphous SnO₂. Further electrons count as the defect's if a metal within 4.2 Å of the H has a good share of them, so their trap may be a new bond beside it. Some starts at −1 moved metals, an O or the H by 1 to 3 Å to make room for one, and how fast such a form arises is unknown. The learned potential followed up only the first round of those starts, and only where that gave a new or lower form. A formation energy has the Fermi level at the conduction edge, counts O from ½O₂ and H from ½H₂ at rest, and has Kumagai and Oba's correction for a charge's images. A level (q/q′) is the Fermi level at which those charges tie. Levels are counted from the same method's conduction edge in the perfect cell, with its atoms at rest, so a negative one is in the gap and a positive one in the band. That edge is at Γ, from a 2×2×2 mesh. Electrons that spread over more than a quarter of the atoms are the band's, and give no value. Atoms' shares and charges, lengths and harmonic wavenumbers are r²SCAN's. A free energy adds the ideal gas and three modes for each atom that comes or goes, and no other change in the film's vibrations or edges. To see whether the glass itself had relaxed, each full shell's form was undone, with any missing O put back in the best of up to 25 holes. A form one hop away wasn't, and may include such a gain. It's the end of one of the lowest few hops, and others may end lower. A metal counts as bonded to O and to H within 2.65 and 2.45 Å for In, 2.55 and 2.25 Å for W and 2.5 and 2.25 Å for Zn. A bond to O is broken or made if it passes that by 0.15 Å on both sides. Coordinates are in Å from the O, the vacant site, the H or the middle of two H.", "film's_making": "The film is modelled by 6 cubic and periodic cells of 155 atoms, with no surface and no hydrogen of their own. They're fully oxidised (In at +3, W at +6, Zn at +2), so no cation dopes them, and they have no carriers. A learned potential cooled each from a melt, at 30 K/ps from 1,900 to 700 K, at no pressure. Its cations began mixed at random, and cells so small can't show whether they would separate. r²SCAN relaxed the cells to zero pressure, though a cube keeps a shear stress, mostly of 1 to 2 GPa, and aged them: it put a vacancy (neutral, and +2) or a proton at each O, or a hydride beside each metal atom, relaxed, undid that and relaxed again, and kept forms that were over 0.04 eV lower with no O–O or metal–metal bond. A wider search can still find lower ones. A sputtered or ALD film isn't made so, and its structure may differ.", "known_errors": "A random sample of defects was repeated, across some tens of amorphous oxides of In or Sn with various other cations. At the same structures, 34 r²SCAN levels differed in VASP by 0.03 eV, and 70 formation energies by 0.05 (root mean squares; 2 and 4% of the gap). From each method's conduction edge, 136 levels lay on average 0.53 eV higher in r²SCAN than in the RPA with G₀W₀'s edge, and 0.38 higher in HSE06 (20 and 14% of G₀W₀'s gap). DD-PBE0's and HISS's differed from the RPA's by 2 and 4% of it (root mean squares), though their gaps are 19 and 23% wider. None of those was a one-electron level, or that of a hydroxyl's own search. The following tests are of the same methods in amorphous In–Ga–Zn oxides, and not in this film. At 34 sites r²SCAN's search was repeated with twice the effort and another seed. Of their 60 forms, 49 kept their energy within 0.05 eV. Seven came out lower, by up to 0.4 eV (about 30% of r²SCAN's gap), and four higher, by up to 0.75. Forms in five compositions were relaxed again in cells eight times as large, in r²SCAN at the lower cutoff and with no new search. Some bare vacancies then gave their electrons to the band, and fell by 0.4 to 1.5 eV (30% of r²SCAN's gap or more), so the small cell can hold forms that a film wouldn't. They were all three neutral ones whose filled level lay within 0.3 eV of the conduction edge, three of 13 from there to 0.7, and seven of nine at +1 within 0.6, but none of 13 deeper forms. With electrons kept at the defect, 39 levels moved by 0.05 eV (root mean square; 4% of that gap), and 81 formation energies by 0.06, but 20 others, in which more than five atoms move over 0.5 Å, by 0.18 (15%). Those tests were made before starts that rearrange the film were added at −1. With about twice the starts, that form's energy then stayed within 0.05 eV at 11 of 16 sites, fell at two, by up to 0.7 eV (about half of r²SCAN's gap), and rose at three, by up to 0.5. In cells eight times as large, 20 forms with two electrons trapped beside one H were relaxed again too. Five of the nine whose filled level lay over r²SCAN's conduction edge or within 0.3 eV of it gave them to the band, but none of 11 deeper ones. With their electrons kept, their levels moved by 0.05 eV (root mean square; 3% of r²SCAN's gap).", "lab_check": "Nothing that this method gives for defects in this film has been checked against measurements. Against six measured amorphous oxides with Sn or Mg, HSE06's gaps were on average 31% too narrow, and HISS's and DD-PBE0's 12 and 15% off (root mean squares). What follows is of the same method in oxides of In, Ga and Zn alone. We found no measured thermodynamic level or formation energy of this defect in an amorphous film, so those and their trends with composition are unchecked. In crystalline ZnO, r²SCAN makes H on an O site a shallow donor, as is observed. Five of hydrogen's harmonic wavenumbers in crystalline ZnO and In₂O₃ were 5.3% from measured ones in r²SCAN (root mean square, with the stretches' anharmonicity taken out), which just misses our bar of 5%. This defect's two were 8% low and 5% high. HSE06's gap of amorphous InGaZnO₄ is 21% under measured ones, and DD-PBE0's and HISS's are 8 to 9% over.", "cell": {"atoms": "In30 W10 Zn20 O95", "side_Å": 12.66, "film's_density_g/cm³": 6.67}, "site": "cell 4, site 132 (In3Zn), an O that was chosen at random, apart from its cell's others", "that_O_in_the_perfect_film": {"its_metals_(and_how_many_O_each_has)": "Zn at 1.99 Å (5 O), In at 2.06 Å (5 O), In at 2.18 Å (6 O), In at 2.23 Å (6 O)", "Bader_charge_e": -1.28, "electron's_potential_energy_over_the_mean_at_O_eV": 0.22, "atoms_within_3.5_Å_xyz": "O 0.00 0.00 0.00; Zn -1.22 -0.66 1.43; In 0.55 -1.10 -1.65; In -0.79 1.90 -0.71; In 1.55 0.73 1.42; O 0.33 2.48 1.07; O -0.15 0.35 2.82; O -2.26 1.55 1.04; O -1.79 0.80 -2.23; O 2.57 -1.05 1.22; O -2.17 -1.96 -0.91; O 1.19 0.49 -2.81; O -0.98 -2.59 1.47; O 2.93 1.34 -0.33; O 0.31 -3.28 -0.80; O 2.52 -1.78 -1.58"}, "cell's_gap_eV": {"r²SCAN": 1.72, "HSE06": 2.75, "DD-PBE0": 3.51, "HISS": 3.64, "HSE06, relaxed": 2.79}, "calculated_static_permittivity_in_the_correction": 18.7, "charges": [{"charge": "+1", "starting_structures": "28", "hydrogen_is": "H on metal", "hydrogen": [{"nearest_O_Å": 2.817, "its_metals": "In at 1.85 Å (4 O), Zn at 1.94 Å (4 O)", "Bader_charge_e": -0.47}], "from_the_chosen_site_Å": 0.29, "film's_change": {"furthest_move": "In by 0.31 Å"}, "atoms_within_3.5_Å_xyz": "H 0.00 0.00 0.00; In 0.59 -0.75 -1.59; Zn -1.12 -0.44 1.53; In -0.72 2.32 -0.71; In 1.82 1.04 1.68; O -2.08 -1.68 -0.89; O 0.46 2.59 1.04; O -0.04 0.59 2.82; O -0.87 -2.33 1.47; O -2.10 1.74 1.01; O -1.66 1.09 -2.14; O 2.61 -0.80 1.25; O 1.23 0.82 -2.75; O 0.37 -3.03 -0.80; O 2.54 -1.47 -1.55; O 3.01 1.60 -0.29; O -3.08 -0.51 1.47", "H's_wavenumbers_cm⁻¹": [1369, 728, 658], "formation_energy_eV": {"r²SCAN": 3.68, "HSE06": 3.72, "DD-PBE0": 4.08, "HISS": 4.32, "HSE06, relaxed": 3.73}, "of_which_the_images'_correction_in_r²SCAN_eV": 0.07, "a_lower_form_one_hop_away": {"hop": "from H on metal to a hydroxyl", "barrier_in_r²SCAN_eV": 1.11, "formation_energy_eV": {"r²SCAN": 3.11, "HSE06": 3.06, "DD-PBE0": 3.41, "HISS": 3.78, "HSE06, relaxed": 3.07}}, "to_add_for_a_free_energy_eV": {"note": "Those two gases can't be in equilibrium together. In H₂, water sets a far lower potential for O, which wasn't calculated."}}, {"charge": "0", "starting_structures": "11, of which 7 gave electrons to the conduction band", "hydrogen_is": "H on metal", "hydrogen": [{"nearest_O_Å": 2.781, "its_metals": "Zn at 1.83 Å (3 O), In at 1.88 Å (4 O)", "Bader_charge_e": -0.48}], "trapped_electrons": {"of_the_highest_filled_level": "In with 5 O has 18% (and gains 0.35 e), Zn with 4 O has 12% (and gains 0.15 e)", "closest_of_those_metals": "In–Zn at 2.90 Å, against 3.14 in the perfect film"}, "from_the_chosen_site_Å": 0.45, "film's_change": {"furthest_move": "O by 1.60 Å", "move_over_0.5_Å": "9 O, 2 Zn and 1 In", "bonds_broken": "3 In–O and 3 Zn–O", "bonds_made": "4 In–O, 1 W–O and 2 Zn–O"}, "trapped_electrons'_Kohn–Sham_level_eV": {"r²SCAN": -0.2, "HSE06": -0.59, "DD-PBE0": -1.27, "HISS": -0.94, "HSE06, relaxed": -0.89}, "formation_energy_eV": {"r²SCAN": 4.43, "HSE06": 4.43, "DD-PBE0": 4.46, "HISS": 4.96, "HSE06, relaxed": 4.39}}, {"charge": "−1", "starting_structures": "116, of which 66 gave electrons to the conduction band, 5 trapped their charge elsewhere in the film, 3 went to another place or bonding and 12 were passed over, as undoing such a form left the glass itself lower", "hydrogen_is": "H on metal", "hydrogen": [{"nearest_O_Å": 2.786, "its_metals": "Zn at 1.86 Å (3 O), In at 1.89 Å (4 O), In at 2.44 Å (5 O)", "Bader_charge_e": -0.48}], "trapped_electrons": {"of_the_highest_filled_level": "In with 5 O has 24% (and gains 0.79 e), Zn with 4 O has 15% (and gains 0.30 e)", "closest_of_those_metals": "In–Zn at 2.57 Å, against 3.14 in the perfect film"}, "from_the_chosen_site_Å": 0.46, "film's_change": {"furthest_move": "O by 1.68 Å", "move_over_0.5_Å": "13 O, 3 Zn and 2 In", "bonds_broken": "4 In–O and 5 Zn–O", "bonds_made": "4 In–O, 1 W–O and 3 Zn–O"}, "atoms_within_3.5_Å_xyz": "H 0.00 0.00 0.00; Zn -1.01 -0.53 1.47; In 0.52 -0.64 -1.70; In 1.75 0.89 1.45; O -0.05 0.60 2.72; O 0.30 -2.66 -0.88; In -0.72 2.52 -1.15; O 0.70 2.57 1.05; O 2.65 -0.85 0.98; O -2.29 -1.65 -0.90; O -1.10 -2.40 1.38; O -2.03 2.06 0.78; O 0.79 1.11 -2.76; O -1.98 1.11 -2.14; O 2.53 -1.29 -1.83; O -2.91 -0.20 1.72", "H's_wavenumbers_cm⁻¹": [1331, 802, 647], "trapped_electrons'_Kohn–Sham_level_eV": {"r²SCAN": -0.59, "HSE06": -1.15, "DD-PBE0": -1.85, "HISS": -1.57, "HSE06, relaxed": -1.32}, "formation_energy_eV": {"r²SCAN": 4.26, "HSE06": 3.89, "DD-PBE0": 3.57, "HISS": 4.02, "HSE06, relaxed": 3.84}, "to_add_for_a_free_energy_eV": {"note": "Those two gases can't be in equilibrium together. In H₂, water sets a far lower potential for O, which wasn't calculated."}}], "level_(+1/−1)_from_the_conduction_edge_eV": {"r²SCAN": 0.29, "HSE06": 0.08, "DD-PBE0": -0.25, "HISS": -0.15, "HSE06, relaxed": 0.05}, "that_level_with_the_lower_forms_one_hop_away_eV": {"r²SCAN": 0.57, "HSE06": 0.42, "DD-PBE0": 0.08, "HISS": 0.12, "HSE06, relaxed": 0.39}, "stable_charge_at_the_conduction_edge,_before_any_hop": {"r²SCAN": "+1", "HSE06": "+1", "DD-PBE0": "−1", "HISS": "−1", "HSE06, relaxed": "+1"}, "those_methods_agree_on_it": false, "notes": ["At charge 0, in r²SCAN and HSE06, the highest filled level lies over the conduction edge or within 0.6 eV of it, so in a larger cell the band may take its electrons.", "In DD-PBE0 and HISS, the other charge is the stable one after that hop."], "note_on_the_runs": "A run of rough relaxations has up to four, with the time of all and the steps of the longest.", "run_times": ["rough r²SCAN relaxations of a search, in our DFT code, 98 runs (155 atoms): 86 to 5,191 s each on 4 vCPUs (AMD EPYC, AMD EPYC 9755, Intel Xeon).", "relaxations with a learned potential, and not DFT, 2 runs (155 atoms): 6 to 11 s each on one shared H100.", "r²SCAN relaxation and single point, in our DFT code, 7 runs (155 atoms): 235 to 998 s each on 8 vCPUs (AMD EPYC, AMD EPYC 9755, Intel Xeon).", "single points in HSE06, DD-PBE0, HISS, with the search for lower states, in our DFT code, 3 runs (155 atoms): 845 to 4,117 s each on 16 vCPUs (AMD EPYC, Intel Xeon).", "HSE06 relaxation and single point, in our DFT code, 3 runs (155 atoms): 502 to 1,527 s each on 16 vCPUs (AMD EPYC).", "r²SCAN force constants by finite differences, in our DFT code, 3 runs (155 atoms): 134 to 247 s each on 8 vCPUs (AMD EPYC, AMD EPYC 9755).", "single points in HSE06, DD-PBE0, HISS, with the search for lower states, in our DFT code, 3 runs (155 atoms): 45 to 169 s each on one H100.", "HSE06 relaxation and single point, in our DFT code, 3 runs (155 atoms): 25 to 91 s each on one H100.", "the molecule O₂ in each method, in our DFT code (2 atoms): 59 s on one H200.", "the molecule H₂ in each method, in our DFT code (2 atoms): 42 s on one H200.", "single points in r²SCAN, HSE06, DD-PBE0, HISS, with the search for lower states, in our DFT code (155 atoms): 113 s on one H100.", "single points in HSE06, with the search for lower states, in our DFT code (155 atoms): 47 s on one H100."]}